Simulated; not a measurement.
{"fragment": "SiFI2", "formula": "SiFI2", "face": "C54-TiSi₂(111)", "about": "Part of a network of reactions for the thermal atomic layer deposition of TiSi2 on itself. The slab was cut from the crystal at rev-vdW-DF2's lattice (a = 4.805, b = 8.267, c = 8.541 Å), and is 6.9 Å thick, with its lowest 42% of atoms held and Si outermost. In rev-vdW-DF2 it had the lowest surface energy of 26 endings of 9 low-index faces that aren't polar, each in its smallest cell, at chemical potentials midway between those of the film's equilibria with its two neighbouring solids. In rev-vdW-DF2's tests of this slab with Cl, CO and an adatom, a finer k-mesh than the energies' moved an energy of adsorption by up to 0.01 eV (1.1%), a wider cell (where the site was the same) by 0.006 eV (0.5%), and more held layers by 0.04 eV (3.5%), where the percentages are of those energies' mean size. The film is taken to be this form of the crystal, though it may grow in another, or be amorphous.", "method": "Plane-wave PAW DFT. rev-vdW-DF2 made the structures and vibrations, from starts that learned potentials proposed, and r²SCAN+rVV10, optB88-vdW and RPBE are single points on those structures. optB88-vdW is close kin to rev-vdW-DF2, so their agreement shows little, and RPBE has no dispersion, so it binds large fragments too weakly. A star marks what is adsorbed. Each fragment is alone in its cell on a clean face, where a film that grows is crowded and rough. Energies are electronic, with no zero-point energy unless they say so. The slab is Ti24Si48, with its lowest 30 atoms held, in a cell of 1.36 nm² by 22.5 Å, with a dipole correction. Its k-mesh is 2×2 shifted for structures and 3×3 for energies, which are extrapolated from a Gaussian smearing of 0.2 eV. Each energy had a search for lower electronic states. rev-vdW-DF2's also tested for a magnet, and the other methods have spin only where it found one. Free molecules and solids were relaxed in rev-vdW-DF2 too, in cells and meshes of their own, and each method has one cutoff for them and the slab. Atoms count as bonded within 1.22 times the sum of their covalent radii plus 0.1 Å, and hollows of different stacking aren't told apart. Wavenumbers are with the slab held still, so by the reduced mass the stretch of a bond to one of its atoms is too low, by up to about half where that atom is much the lighter.", "search": "The learned potential PET-MAD relaxed 112 starts, which were made by docking it at random sites. It then tried 64 changes to the lowest. Another learned potential relaxed 144 more starts. DFT relaxed 5 of the proposed structures.", "known_errors": ["Against 9 binding energies of H, O and small molecules on Ru, Rh and Ir, derived from measurements, the mean absolute error was 0.33 eV (29% of the mean size) in rev-vdW-DF2, 0.49 (43%) in r²SCAN+rVV10, 0.33 (29%) in optB88-vdW and 0.29 (25%) in RPBE. In rev-vdW-DF2, all of them were too strong. RPBE's error is mostly that of NH₃ and two alkanes, which it binds too weakly or not at all. In rev-vdW-DF2, 7 differences between them of over 0.2 eV (0.61 on average) were 25% off, and 100% had the right sign. So rev-vdW-DF2 missed our pass mark (0.2 eV and 25%, with differences under 50% off and 85% right in sign). Trends between faces are barely tested. No measured case had a halogen, a precursor or a large ligand, or was on Mo or a compound.", "A random 75 early fragments were searched again, about three times as hard and from another seed. In rev-vdW-DF2 that found a state over 0.1 eV lower (3% of a mean formation energy) in 6 of them, by at most 0.8 eV. The larger ones among them had had about 50 to 65 starts on PET-MAD, where later ones have 112."], "first_starts_that_became_something_else_on_PET-MAD": {"SiFI* + I*": 17, "SiF* + 2 I*": 1, "SiI2* + F*": 1}, "formation_energy_eV": {"reaction": "HF(g) + SiH4(g) + 2 HI(g) → SiFI2* + 3.5 H2(g)", "rev-vdW-DF2": -3.69, "r²SCAN+rVV10": -3.73, "optB88-vdW": -3.77, "RPBE": -2.51, "range": "1.26 eV, 37% of their mean size (0.08 eV without RPBE)", "signs": "agree"}, "in_rev-vdW-DF2": {"bonded": "Si to 1 Si and 1 Ti; I to 1 Si", "bonds_to_the_slab_Å": {"Si2–Ti(s)": [2.56], "Si2–Si(s)": [2.79], "I3–Si(s)": [2.99]}, "own_bonds_Å": {"F1–Si2": 1.63, "Si2–I3": 2.64, "Si2–I4": 2.54}, "bader_charge_e": -0.46, "bader_charges_e": {"F1": -0.87, "Si2": 1.24, "I3": -0.39, "I4": -0.45}, "work_function_eV": {"clean": 4.68, "with_it": 5.13}, "d_band_centre_of_the_bonded_atoms_when_clean_eV": 1.13, "largest_move_of_a_slab_atom_Å": 0.14, "wavenumbers_cm-1": "16 19 33 58 66 84 145 173 181 276 331 772", "poses_and_their_eV_above_it_on_the_structures_mesh": [["Si to 1 Si and 1 Ti; I to 1 Si", 0.0], ["Si to 1 Si and 1 Ti; I to 1 Si", 0.05], ["Si to 1 Si; I to 1 Ti", 0.38]], "structure_Å": "F1 0.00 0.00 2.43; Si2 1.19 -0.72 1.58; I3 3.16 0.59 2.73; I4 1.34 -2.96 2.77; Ti(s) 1.02 -0.44 -0.96; Si(s) -0.60 -2.17 -0.01; Si(s) 2.33 1.64 0.06"}, "run_times": ["a search for a fragment's poses with the learned potential PET-MAD (76 atoms): 468 s on 16 vCPUs (Intel Xeon).", "relaxations with a learned potential, and not DFT (76 atoms): 16 s on one shared H100.", "rev-vdW-DF2 relaxation of a slab, 6 runs (72 to 76 atoms): 25 to 72 s each on 16 vCPUs (AMD EPYC).", "rev-vdW-DF2 single point on a slab, with a search for lower electronic states, 3 runs (72 to 76 atoms): 15 to 176 s each on 16 vCPUs (AMD EPYC).", "r²SCAN+rVV10 single point on a slab, with a search for lower electronic states, 2 runs (72 to 76 atoms): 68 to 108 s each on 16 vCPUs (AMD EPYC).", "optB88-vdW single point on a slab, with a search for lower electronic states, 2 runs (72 to 76 atoms): 23 to 72 s each on 16 vCPUs (AMD EPYC, Intel Xeon).", "RPBE single point on a slab, with a search for lower electronic states, 2 runs (72 to 76 atoms): 31 to 43 s each on 16 vCPUs (AMD EPYC, Intel Xeon).", "rev-vdW-DF2 force constants of an adsorbate by finite differences in the DFT code (76 atoms): 378 s on 16 vCPUs (Intel Xeon)."]}